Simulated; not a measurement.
{"step": "CHC* → CH* + C*", "face": "IrSi(011)", "about": "Part of a network of reactions for the thermal atomic layer deposition of IrSi on itself. The slab was cut from the crystal at rev-vdW-DF2's lattice (a = 5.556, b = 3.295, c = 6.265 Å), and is 7.4 Å thick, with its lowest 50% of atoms held and Si outermost. In rev-vdW-DF2 it had the lowest surface energy, by only 1 to 3%, of 38 endings of 9 low-index faces that aren't polar, each in its smallest cell, at chemical potentials midway between those of the film's equilibria with its two neighbouring solids. In rev-vdW-DF2's tests of this slab with Cl, CO and an adatom, a finer k-mesh than the energies' moved an energy of adsorption by up to 0.03 eV (1.6%), and more held layers by 0.07 eV (4.1%), where the percentages are of those energies' mean size.", "method": "Plane-wave PAW DFT in our DFT code. rev-vdW-DF2 made the structures and vibrations, from starts that learned potentials proposed, and r²SCAN+rVV10, optB88-vdW and RPBE are single points on those structures. optB88-vdW is close kin to rev-vdW-DF2, so their agreement shows little, and RPBE has no dispersion, so it binds large fragments too weakly. A star marks what is adsorbed. Each fragment is alone in its cell on a clean face, where a film that grows is crowded and rough. Energies are electronic, with no zero-point energy unless they say so. The slab is Ir48Si48, with its lowest 48 atoms held, in a cell of 1.57 nm² by 22.5 Å, with a dipole correction. Its k-mesh is 2×2 shifted for structures and 2×2 shifted for energies, which are extrapolated from a Gaussian smearing of 0.2 eV. Each energy had a search for lower electronic states. rev-vdW-DF2's also tested for a magnet, and the other methods have spin only where it found one. Wavenumbers are with the slab held still, so by the reduced mass the stretch of a bond to one of its atoms is too low, by up to about half where that atom is much the lighter. Reactants and products are each at their lowest found, and apart, from runs that aren't among those timed here. Atoms count as bonded within 1.22 times the sum of their covalent radii plus 0.1 Å, and hollows of different stacking aren't told apart.", "search": "The learned potential PET-MAD began 18 scans and 40 guesses with the bonds half made, and refined the lowest, which it also tried at 24 other places. Another learned potential climbed from 32 copies of the lowest tops. DFT tried 3 of the lowest paths, and a lower one may exist. Moves between sites and conformers are taken to be faster than the step. One calculator jumped between all these structures, which is the likely cause of any warning on its trajectory's energy.", "known_errors": ["Against 15 barriers of small molecules on Ru, Rh, Ir and NiAl, derived from measurements (three are those of functionals that match molecular beams, one of them RPBE), the mean absolute error was 0.41 eV (46% of the mean size) in rev-vdW-DF2, 0.50 (55%) in r²SCAN+rVV10, 0.35 (39%) in optB88-vdW and 0.16 (18%) in RPBE. On average rev-vdW-DF2 put the 7 from the gas 0.56 eV (77%) too low, the 5 splittings on the surface 0.29 eV (31%) too low and the 3 recombinations 0.28 eV (22%) too high. In rev-vdW-DF2, 29 differences between them of over 0.2 eV (0.87 on average) were 58% off, and 86% had the right sign. So rev-vdW-DF2 missed our pass mark (0.2 eV and 25%, with differences under 50% off and 85% right in sign). RPBE met it. Trends between faces are barely tested. No measured case had a halogen, a precursor or a large ligand, or was on Mo or a silicide.", "A random 162 steps were searched again on PET-MAD alone, about three times as hard and from another seed. In rev-vdW-DF2 its top was over 0.1 eV lower (about 14% of a typical barrier) in 24, and that much higher in 11. Only 10 of the lower ones were converged saddles that lead to the products, and those were at most 0.5 eV lower.", "As a test of the program alone, VASP made r²SCAN+rVV10 single points on the same structures for 1099 steps of smaller fragments without spin. Its barriers differed from our DFT code's by a mean 0.004 eV (0.6% of their mean size), and by at most 0.03."], "outcome": "The top is a saddle that was converged on DFT's forces, with a negative curvature along its mode. DFT relaxations from its two sides gave the structures before and after it. Those could stop at 0.05 eV/Å, so either may be a shelf and no true minimum.", "top_above_the_reactants_eV": {"rev-vdW-DF2": 2.5, "r²SCAN+rVV10": 2.83, "optB88-vdW": 2.4, "RPBE": 2.45, "range": "0.43 eV, 17% of their mean size (0.43 eV without RPBE)"}, "reaction_energy_eV": {"rev-vdW-DF2": 1.54, "r²SCAN+rVV10": 1.61, "optB88-vdW": 1.56, "RPBE": 1.55, "range": "0.07 eV, 4% of their mean size (0.07 eV without RPBE)", "signs": "agree"}, "rates": {"about": "By transition-state theory, at kT/h over the highest in free energy of the top and the two sides, with no tunnelling, diffusion or count of equivalent paths. Where two fragments meet, a constant is per site, and is to be multiplied by both coverages. The adsorbate's atoms vibrate harmonically on a rigid slab, with imaginary modes and those under 50 cm⁻¹ raised to that, which understates the entropy of what is loosely bound.", "°C": [200, 300, 400], "forward": {"rev-vdW-DF2_zero_point_change_to_the_top_eV": -0.1, "rev-vdW-DF2_prefactor_over_the_top_at_300_°C_per_s": "1.4e+13", "log10_rate_constant_per_s": {"rev-vdW-DF2": [-12.4, -7.9, -4.7], "r²SCAN+rVV10": [-16.0, -10.8, -7.2], "optB88-vdW": [-11.4, -7.0, -4.0], "RPBE": [-11.9, -7.5, -4.3], "range": [4.6, 3.8, 3.2], "range_without_RPBE": [4.6, 3.8, 3.2]}}, "backward": {"rev-vdW-DF2_zero_point_change_to_the_top_eV": -0.04, "rev-vdW-DF2_prefactor_over_the_top_at_300_°C_per_s": "1.1e+13", "log10_rate_constant_per_s": {"rev-vdW-DF2": [3.3, 5.0, 6.3], "r²SCAN+rVV10": [0.5, 2.7, 4.3], "optB88-vdW": [4.5, 6.1, 7.1], "RPBE": [3.8, 5.5, 6.6], "range": [4.0, 3.4, 2.8], "range_without_RPBE": [4.0, 3.4, 2.8]}}}, "in_rev-vdW-DF2": {"apart": {"CHC*": "C to 2 Ir and 1 Si; C to 1 Ir and 1 Si", "CH*": "C to 2 Ir and 1 Si", "C*": "C to 2 Ir and 2 Si"}, "along_the_path": {"before": {"eV_against_the_top_on_the_structures_mesh": -1.96, "parting_C1–C2_Å": 1.45, "bonded": "C to 2 Ir and 1 Si; C to 1 Ir and 1 Si"}, "top": {"eV_against_the_top_on_the_structures_mesh": 0.0, "parting_C1–C2_Å": 2.64, "bonded": "C to 2 Ir; C to 1 Ir and 1 Si"}, "after": {"eV_against_the_top_on_the_structures_mesh": -0.06, "parting_C1–C2_Å": 3.07, "bonded": "C to 2 Ir; C to 1 Ir and 1 Si"}}, "at_the_top": {"bonds_to_the_slab_Å": {"C1–Ir(s)": [1.89, 1.94], "C2–Si(s)": [1.81], "C2–Ir(s)": [1.97]}, "own_bonds_Å": {"C2–H3": 1.09}, "bader_charge_e": -1.15, "bader_charges_e": {"C1": -0.35, "C2": -0.92, "H3": 0.11}, "work_function_eV": {"clean": 4.95, "with_it": 4.88}, "d_band_centre_of_the_bonded_atoms_when_clean_eV": -2.12, "largest_move_of_a_slab_atom_Å": 0.32, "wavenumbers_cm-1": "217i 205 429 500 516 660 676 826 3085", "structure_Å": "C1 0.00 0.00 0.83; C2 -0.38 -2.60 1.07; H3 -0.95 -2.48 2.00; Ir(s) 1.32 0.00 -0.52; Ir(s) -1.20 0.98 -0.33; Ir(s) -0.97 -3.46 -0.59; Si(s) 1.23 -2.38 0.26"}}, "run_times": ["a search for a fragment's poses with the learned potential PET-MAD (99 atoms): 151 s on 16 vCPUs (AMD EPYC).", "a search for a step's saddles with the learned potential PET-MAD (99 atoms): 976 s on 16 vCPUs (AMD EPYC).", "rev-vdW-DF2 search for a saddle and its ends in our DFT code, with the learned potential PET-MAD choosing the steps (99 atoms): 1,246 s on 16 vCPUs (AMD EPYC).", "rev-vdW-DF2 relaxation of a slab in our DFT code (96 atoms): 55 s on 16 vCPUs (AMD EPYC).", "rev-vdW-DF2 single point on a slab in our DFT code, with a search for lower electronic states, 3 runs (96 to 99 atoms): 24 to 1,036 s each on 16 vCPUs (AMD EPYC, Intel Xeon).", "r²SCAN+rVV10 single point on a slab in our DFT code, with a search for lower electronic states, 2 runs (96 to 99 atoms): 126 to 133 s each on 16 vCPUs (AMD EPYC).", "optB88-vdW single point on a slab in our DFT code, with a search for lower electronic states, 2 runs (96 to 99 atoms): 24 to 57 s each on 16 vCPUs (AMD EPYC, Intel Xeon).", "RPBE single point on a slab in our DFT code, with a search for lower electronic states, 2 runs (96 to 99 atoms): 22 to 44 s each on 16 vCPUs (AMD EPYC, Intel Xeon).", "searches for saddles and their ends with a learned potential, and not DFT (99 atoms): 5 s on one shared H100.", "rev-vdW-DF2 force constants of an adsorbate by finite differences in our DFT code (99 atoms): 410 s on 16 vCPUs (AMD EPYC)."]}